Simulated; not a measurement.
{"formula": "Li3GdP2", "space_group": "P-3m1", "property": "magnetocrystalline anisotropy and orbital moments", "method": {"name": "r²SCAN with spin–orbit coupling, in the projected form, by second variation, and then self-consistently", "program": "dft", "known_error": "On insulators of Gd and Eu in our tests, the results that passed our checks missed the measured anisotropy by up to 0.4 meV for each such atom. r²SCAN has no unique form for spins that can tilt. On 60 random magnets with small cells, in the DFT code but with older PAW data and coarser k-meshes, the spin–orbit part in its multicollinear form, which we trust less, differed from the projected form's by a median of 21%, and had the other sign for 6."}, "notes": ["These values belong to the calculated collinear order, which may well not be the real one, and another order would have others.", "A half-filled f shell has next to no orbital moment, so its own anisotropy is small. In our tests on gadolinium and on compounds of it and of europium, the results that passed our checks missed the measured anisotropy by up to 0.4 meV for each such atom in insulators, in r²SCAN, and by up to 1.8 in metals, in PBEsol.", "The anisotropy is for 0 K, and includes the dipolar energy. We haven't tested the orbital moments against measurements.", "The remaining notes are on the crystal's structure and ground state.", "r²SCAN can choose the wrong magnetic order, or give one to a crystal that really has none."], "caution": "Some of these results are doubtful; see the notes after them.", "values": {"anisotropy_constant_MJ_per_m3": -0.62, "anisotropy_energy_meV_per_magnetic_atom": -0.38, "easy_plane_at_right_angles_to": "c", "direction_is_clear_of_the_known_error": false, "orbital_moments_μB": {"spins along c": {"Gd": 0.014}, "spins along a": {"Gd": 0.013}}}, "structure": {"cell": {"a": 4.127, "c": 6.664}, "sites": [["Li", "1a", 0, 0, 0], ["Li", "2d", "1/3", "2/3", 0.1445], ["Gd", "1b", 0, 0, 0.5], ["P", "2d", "1/3", "2/3", 0.7541]], "relaxed_in": "r²SCAN", "starting_structure": "a calculated one, made by putting other elements into a structure from the Materials Project or the Crystallography Open Database and relaxing it with the learned potential PET-OMat"}, "ground_state": {"method": "r²SCAN", "program": "dft", "energy_above_hull_meV_per_atom": 0, "magnetic_order": "antiferromagnetic", "kind_of_order_is_decided_in_this_method": false}, "notes_on_the_results": {"notes": ["In the calculated order, spins are parallel out to 4.13 Å, and opposed in all of the Gd–Gd pairs at 6.66 Å and in none at 7.15 Å. The real crystal's pattern can be another.", "Spin–orbit coupling is added to the collinear state by second variation, and then self-consistently. In r²SCAN the spin moments within atomic spheres are Gd ±7.01, P ±0.03 μB. Without spin–orbit coupling, and on a rough k-mesh, the gap is about 0.7 eV. With the coupling, the narrowest in the self-consistent runs is 0.56 eV.", "The spins come out lying in the plane at right angles to c. Along c they cost 0.379 meV per magnetic atom more, so K = −0.62 MJ/m³. K is less than semilocal functionals can miss by for half-filled f shells, so which direction is easier isn't settled.", "In meV per magnetic atom, the energy along a less that along c is made of −0.059 from spin–orbit coupling in second variation, −0.004 from making it self-consistent and −0.316 from the dipolar fields between the atoms (without a sample's shape). Half the change in each element's spin–orbit energy is Li +0.000, Gd −0.059, P −0.003. That splits what two elements cause together equally between them, and would add up to the first part if second order were exact.", "Orbital moments are means over a site's atoms, projected on orthogonalised (Löwdin) atomic orbitals, in second variation, and positive where parallel to the atom's spin.", "The dipolar part is summed over the spin density of the run without spin–orbit coupling. It leaves out each atom's field on itself, taking an atom to be all the points that lie nearest to it. With touching spheres as the atoms, it would be −0.317 meV per magnetic atom, in place of −0.316.", "In its projected form, r²SCAN sees the spin density only along the direction that is being tested, so a tilt of the spins away from that direction has no exchange field.", "The finest k-mesh has 784 points, with a smearing of 0.05 eV. The directions are compared by their free energies at that smearing. The PAW data and the cutoff, of 429 eV, are the defaults of the DFT code.", "The remaining notes are on the crystal's structure and ground state.", "The magnetic order is undecided, since the lowest states are too close to rank with confidence.", "The gap depends on the order: in r²SCAN and on the same k-points, another state, with a net moment of 7.0 μB per formula unit, has a gap that is 0.32 eV narrower.", "At its size, the gap in r²SCAN is typically 20 to 40% too narrow, by our tests, and can be under half the real one."]}, "run_times": {"this_property": ["r²SCAN single point (12 atoms, 98 k-points, spin-polarised): 9 s on 8 vCPUs (Intel Xeon).", "NumPy and SciPy, dipolar sum over the spin density: 6 s on 8 vCPUs (Intel Xeon).", "r²SCAN single point with force-theorem magnetic anisotropy, continued from the converged state, 2 runs (12 atoms, 98 k-points, spin-polarised): 26 s and 73 s (784-point k-mesh for the non-self-consistent bands) on 8 vCPUs (Intel Xeon).", "r²SCAN+SOC single point, 2 runs (12 atoms, 784 k-points, non-collinear): 54 s to 2.1 min each on 8 vCPUs (Intel Xeon).", "Together these used 39 vCPU-minutes."]}}